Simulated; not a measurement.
{"formula": "NbWMo2", "space_group": "P4/mmm", "property": "optical response and colour of a metal", "method": {"name": "r²SCAN", "program": "dft", "known_error": "In our tests on 21 metals, its reflectance near 633 nm missed the measured one by 4 percentage points in the median, but by 19 to 28 in copper, TiN and AuAl₂, and in an earlier test by 38 in VN."}, "notes": ["The spectrum is that of independent particles, without local fields or spin–orbit coupling. The free electrons' damping isn't calculated, but taken as 0.1 eV. The transitions between bands are smeared by 0.1 eV, and their lifetimes, which would smooth peaks and dips, are left out.", "A reflectance is a flat surface's at normal incidence, and the colour is that of its mirror reflection in daylight. They and ε are means over polarisations. The film is free-standing and has that mean ε, and the sunlight is AM1.5G. The sphere is far smaller than the wavelength, and a value for a range is a mean over photon energy.", "The lowest plasmon is taken as the first energy at which ε₁ rises through zero with an ε₂ under 2, or under 5 if that zero is sharp. The strongest peak of energy loss can lie far higher. Over 8 eV ε₁ often grazes zero, so the plasmon can be many eV wide, and another zero could have counted. Its energy hasn't been tested against measurement."], "values": {"unscreened_plasma_energy_of_free_electrons_eV": 7.68, "polarisation_of_plasmon_and_onset": "none, as they are those of the mean ε", "lowest_plasmon_eV": 10.95, "interband_onset_eV": null, "reflectance_percent": {"450 nm": 58, "550 nm": 55, "633 nm": 59, "650 nm": 60}, "permittivity_at_633_nm": {"ε1": -2.8, "ε2": 24}, "interband_ε2": {"0.5 eV": 20, "0.75 eV": 20, "1 eV": 30, "1.25 eV": 35, "1.5 eV": 34, "2 eV": 22, "3 eV": 22, "5 eV": 22}, "plasmonic_quality_−ε1/ε2_at_633_nm": 0.12, "colour_CIELAB": {"L*": 80, "a*": 2, "b*": -1, "C*": 2}, "sunlight_absorbed_by_an_opaque_piece_percent": 35, "daylight_through_a_10_nm_film_percent": 18, "width_of_hyperbolic_range_eV": 0.0, "absorption_of_a_small_sphere_in_water_um2_per_um3": {"400 to 700 nm": 11, "700 to 1350 nm": 3.9}, "mean_interband_ε2_from_800_to_2500_nm": 29}, "structure": {"cell": {"a": 4.509, "c": 3.186}, "sites": [["Nb", "1a", 0, 0, 0], ["W", "1c", 0.5, 0.5, 0], ["Mo", "2e", 0, 0.5, 0.5]], "relaxed_in": "r²SCAN", "starting_structure": "a calculated one from the Open Quantum Materials Database"}, "ground_state": {"method": "r²SCAN", "program": "dft", "energy_above_hull_meV_per_atom": 9, "magnetic_order": "none"}, "notes_on_the_results": {"notes": ["The mean ε₁ first rises through zero at 2.07 eV, but with an ε₂ of 23 that is too damped to count as a plasmon. The lowest zero that is sharp, or has little loss, is the plasmon at 10.95 eV.", "Up to 8 eV, the mean ε₂ of the transitions between bands has local peaks of 35 at 1.3 eV and 25 at 4.6 eV. It is already over 1 at 0.3 eV, the lowest energy that is looked at, so no onset is given. A clear window, in which it stays under 1 just above the plasmon, is looked for only where the plasmon lies under 5 eV.", "The absorption of a small sphere of it in water has no strong, clear peak between 0.5 and 5 eV, but rises to 24 μm² per μm³ by 5 eV. The sphere's plasmon needs ε₁ near −3.5 and a small ε₂.", "From 2.64 eV to 2.78 eV, ε₁ is negative for one polarisation and positive for another. But to count as hyperbolic it has to be larger in size than ε₂ in both, and no such range is 0.05 eV wide. Within that stretch it comes nearest at 2.70 eV, where ε is 0.67 + 25i across c and −0.74 + 26i along c.", "The remaining notes are on the crystal's structure and ground state.", "The crystal lies 9 meV per atom above another structure of this formula, one from OQMD in space group Fm-3m."]}, "run_times": {"this_property": ["r²SCAN single point with independent-particle optics (4 atoms, 882 k-points, 441-point k-mesh for the optics, 70 bands, k·p interpolation between the k-points): 68 s on 4 vCPUs (Intel Xeon)."]}}